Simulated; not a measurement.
{"formula": "RbMgPuBr6", "space_group": "P-31c", "property": "electric field gradients and quadrupole couplings", "method": {"name": "r²SCAN+U (U = 1 eV on Pu)", "program": "dft", "known_error": "In our tests on 74 crystals, none a known magnet or with a U, 83 quadrupole couplings lay typically 10% from the measured ones, but small ones can be far off, and in four salts with nearly degenerate d orbitals Fe's Mössbauer splittings were mostly 1.6 to 3 times too large."}, "notes": ["The gradients are for atoms at rest. Vzz is the tensor's principal value of largest size. A coupling is the size of eQVzz/h, for the isotope's tabulated quadrupole moment Q (Stone, IAEA, INDC(NDS)-0833, 2021).", "Spin–orbit coupling is left out, which can move the gradients at and beside Pu. In our tests it moved some heavy elements' by next to nothing, and Bi's in Bi₂Se₃ by over half.", "The remaining notes are on the crystal's structure and ground state.", "With spin–orbit coupling a gap in r²SCAN+U is usually too narrow, so it needn't be nearer the real one than the gap without.", "r²SCAN+U can choose the wrong magnetic order, or give one to a crystal that really has none."], "caution": "The crystal's structure or ground state is in some doubt; see the notes after the results.", "values": {"sites": {"Rb": {"Vzz_1e21_V_per_m2": -1.53, "asymmetry": 0.13, "isotope": "87Rb", "quadrupole_coupling_size_MHz": 4.94, "highest_NQR_line_MHz": 2.48}, "Mg": {"Vzz_1e21_V_per_m2": -0.106, "asymmetry": 0.44, "isotope": "25Mg", "quadrupole_coupling_size_MHz": 0.512, "highest_NQR_line_MHz": 0.148}, "Pu": {"Vzz_1e21_V_per_m2": null}, "Br": {"Vzz_1e21_V_per_m2": -10.7, "asymmetry": 0.28, "Vzz_axis": "at 90° to its shortest bond (to Mg)", "isotope": "79Br", "quadrupole_coupling_size_MHz": 79.7, "highest_NQR_line_MHz": 40.4}}}, "structure": {"cell": {"a": 7.253, "c": 15.028}, "sites": [["Rb", "2b", 0, 0, 0], ["Mg", "2c", "1/3", "2/3", 0.25], ["Pu", "2d", "2/3", "1/3", 0.25], ["Br", "12i", 0.0206, 0.3784, 0.145]], "relaxed_in": "r²SCAN+U (U = 1 eV on Pu)", "starting_structure": "a calculated one from the Alexandria database"}, "ground_state": {"method": "r²SCAN+U", "program": "dft", "energy_above_hull_meV_per_atom": 22, "magnetic_order": "ferromagnetic", "kind_of_order_is_decided_in_this_method": false}, "notes_on_the_results": {"notes": ["In 10²¹ V/m², Vzz comes out as +10.6 (asymmetry 0.35) at Pu. That isn't given as a value, since the f shell may be partly filled, and this calculation can't be relied on for which of its orbitals are filled.", "By Löwdin's projections, Br's p orbital along the axis of Vzz holds 1.89 electrons, and the two across it 1.82 each on average. These counts move charge from anions to cations, so they compare only between sites with like neighbours, and to about 0.03 electron. In our tests an imbalance of under 0.2 electron followed the gradient poorly.", "The gradients are those of the magnetic state, whose order, uneven filling of the orbitals or slight distortion can give a site a gradient or an asymmetry that the structure's symmetry forbids. Where it makes a site's atoms differ, the largest is given. Vzz runs from −10.7 to −9.5 at Br. An NQR line leaves out the hyperfine field of that order, which would split it.", "The remaining notes are on the crystal's structure and ground state.", "The ground state's moments on plutonium are the spins alone, without the orbital moments that spin–orbit coupling brings. The real moments on plutonium, and their order, may be quite different, or they may vanish.", "The magnetic order is undecided, since the lowest states are too close to rank with confidence. The spins lie 7.3 Å or more apart and hardly couple, so they would be paramagnetic at all but the lowest temperatures.", "An order of the f orbitals shifts atoms by up to 0.02 Å, which is averaged out in the structure that is given.", "The electrons with a U may settle in several states, and this is the lowest that a search found in this cell."]}, "run_times": {"this_property": ["r²SCAN+U single point with electric field gradients (18 atoms, 60 k-points, spin-polarised): 61 s on 16 vCPUs (Intel Xeon).", "r²SCAN+U single point (18 atoms, 60 k-points, spin-polarised): 82 s on 16 vCPUs (Intel Xeon).", "Together these used 38 vCPU-minutes."]}}